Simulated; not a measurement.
{"formula": "Si2(CN2)N2", "space_group": "Aea2", "property": "point defect", "of": {"defect": "P on N's site", "site": ["N", "8b", 0.0286, 0.0856, 0.0551]}, "method": {"name": "r²SCAN supercell at one k-point, searched from several starting structures in PBEsol, corrected for its size, and set against HSE06's band edges, with the energies of the states that are stable or nearly so from a larger supercell of 168 atoms", "program": "VASP 6.6.1, with our DFT code for the band edges and the permittivity, and pydefect 0.10.1 for the correction", "known_error": "This sort of defect wasn't checked systematically, but donors' levels deeper than 0.1 eV were 0.4 eV from measured ones on average, and anion vacancies' 0.6 eV; formation energies were 0.5 eV off for Schottky and Frenkel pairs, nearly all in halides, and a like calculation of neutral oxygen vacancies was 0.8 eV off; those tests had no larger supercell."}, "notes": ["An electron that might trap itself beside it wasn't sought. Only the nearest neighbours are listed, so longer bonds may be left out. An element's sites are numbered in the order in which the structure lists them. HSE06 often makes so wide a gap too narrow, by a few tenths of an eV or, in the widest, by over 2 eV, so levels may lie further from one edge or both than is given, and one just inside the true gap may be missed. The edges' error also passes into the formation energies of charged states, and of those with a shallow or localised carrier.", "The remaining notes are on the crystal's structure and ground state.", "The gap in r²SCAN is typically 20 to 30% too narrow, by our tests."], "caution": "Some of these results are doubtful; see the notes after them.", "values": {"host_band_gap_eV": 5.77, "stable_charges": [2, 1, 0], "further_charges_may_be_stable": true, "transition_levels": [{"charges": "+2/+1", "above_valence_band_eV": 0.86, "below_conduction_band_eV": 4.92}, {"charges": "+1/0", "above_valence_band_eV": 1.18, "below_conduction_band_eV": 4.59}], "formation_energy_with_fermi_level_at_valence_band_top_eV": {"+2": 1.68, "+1": 2.54, "0": 3.72}, "formation_energy_with_fermi_level_in_mid_gap_eV": 3.72, "growth_for_these_energies": {"chemical_potentials_from_elements_at_0_K_eV": {"P": -1.12, "N": 0.0}, "in_equilibrium_with": ["the phases into which the crystal would decompose, in its place", "elemental C", "solid Si₃N₄ from the Materials Project", "solid P₃N₅ from the Materials Project"]}, "unpaired_electrons": {"+2": 0, "+1": 1, "0": 0}}, "structure": {"cell": {"a": 5.469, "b": 13.925, "c": 4.85}, "sites": [["Si", "8b", 0.0971, 0.2023, 0], ["C", "4a", 0, 0, 0.0489], ["N", "8b", 0.0286, 0.0856, 0.0551], ["N", "8b", 0.1257, 0.2281, 0.6543]], "relaxed_in": "r²SCAN", "starting_structure": "a calculated one from the Materials Project"}, "ground_state": {"method": "r²SCAN", "program": "our DFT code", "energy_above_hull_meV_per_atom": 85, "magnetic_order": "none"}, "notes_on_the_results": {"notes": ["Charges from +2 to −4 were calculated, in a supercell of 84 atoms whose images lie 10.9 Å apart. There, at one mean-value k-point, away from Γ, VASP relaxed 58 defect structures with PBEsol, and then, with r²SCAN, the best at each charge that the defect held. A relaxation stops, often at its first step in the second functional, once it is predicted to gain under 4 meV more in the first or 8 meV in the second, and that gain is counted. One that runs out of steps may have up to 50 meV left. The size correction (after Kumagai and Oba) uses a static permittivity of 4.9 to 8.8 by axis. Each of two sites of N had its own search through the charges. The numbers here are for the site N1, on which the defect costs least in r²SCAN, to within 0.1 eV, in mid-gap.", "Aligned by the mean electrostatic potential, HSE06's valence-band top lies 0.60 eV below r²SCAN's, and its conduction-band bottom 0.24 eV above r²SCAN's, whose gap is 4.93 eV with the supercell's settings. Unless it is said below, a deep level stays put while those edges move, so its depth changes by that edge's shift.", "With r²SCAN, VASP also relaxed the states that are stable or nearly so in a larger supercell, of 168 atoms whose images lie 13.9 Å apart, and corrected them likewise. That changed their energies by +0.04 eV at +2, −0.01 eV at +1, −0.01 eV at 0, +0.01 eV at −1, +0.03 eV at −2 and +0.16 eV at −3. The results include those changes, while the structures, the relaxation that follows a capture and any other state's energy are the first cell's. Counting from the valence-band top, the first cell alone gave (+2/+1) at 0.91 eV; (+1/0) at 1.19 eV; (0/−2) at 4.25 eV. Not all of that is settled.", "At a charge of 0, it has 1 C at 1.64 Å and 1 Si at 2.19 Å, where N had 1 C at 1.20 Å and 1 Si at 1.69 Å, and lies 0.9 Å off the site. At a charge of +1, with one unpaired electron and 70% of the atoms' spin on one P and one N, it has 1 C at 1.66 Å and 1 Si at 2.30 Å, where N had 1 C at 1.20 Å and 1 Si at 1.69 Å, and lies 1.1 Å off the site. At a charge of +2, it has 1 C at 1.73 Å, 1 N at 1.81 Å and 1 Si at 2.33 Å, where N had 1 C at 1.20 Å and 1 Si at 1.69 Å, and lies 1.4 Å off the site, and one N atom has moved 0.7 Å towards the defect's site. At a charge of −2, it has 1 C at 1.78 Å and 1 Si at 2.16 Å, where N had 1 C at 1.20 Å and 1 Si at 1.69 Å, and lies 0.5 Å off the site, and one C atom has moved 1.3 Å off its site.", "At a charge of −4 it or the atoms near it can rearrange, but the best such structure that was found misses being stable by 0.67 eV where it comes nearest: it has 1 C at 1.72 Å and 1 Si at 2.18 Å, where N had 1 C at 1.20 Å and 1 Si at 1.69 Å, and lies 1.3 Å off the site, and one C atom has moved 1.5 Å off its site.", "By these energies the crystal can't form from N₂ at 1000 K and 1 bar (−1.03 eV for N), so, of the growths that its competing phases allow, the one that needs the least of that gas is taken, whether or not it is the best. These energies put the crystal 82 meV per atom above its competing phases of other formulas, so it is taken as level with them, which narrows the chemical potentials' range or fixes them.", "The following capture's numbers are only for information, and aren't settled, since the energy of one of its two charges isn't. At a charge of −2 the defect can capture a hole from the valence-band top, which frees 4.09 eV. The atoms then move, by 7.2 amu^½ Å in mass-weighted distance, and give 1.28 eV to phonons, so the emission peaks at 2.81 eV. Of that relaxation, 0.18 eV is the correction for the cell's size, mostly for the ions' polarisation beyond it. The motion and its forces are only those within the cell. By the forces that set off that motion, the phonons' mean energy is 51 meV, and so the Huang–Rhys factor is 25. That makes the band 0.60 eV wide at half its height in the cold, and 0.69 eV at 300 K. The two states' parabolas cross 1.6 eV up, which is the classical barrier to capture without light. Any error in HSE06's gap passes into these energies. This capture is at the level (−1/−2), 4.09 eV above the valence-band top and 1.68 eV below the conduction-band bottom. That isn't among the levels above, since the state at a charge of −1 misses being stable by 0.18 eV where it comes nearest. In that state, with one unpaired electron and 57% of the atoms' spin on one C, it has 1 C at 1.71 Å and 1 Si at 2.15 Å, where N had 1 C at 1.20 Å and 1 Si at 1.69 Å, and lies 0.8 Å off the site.", "At a charge of −4 at least one starting structure didn't settle, or rearranged the whole cell, and is left out.", "The levels on the other site are only for information, and are from r²SCAN's energies in the first supercell, counted from HSE06's valence-band top. On N2 it costs 0.59 eV more in mid-gap, and has (+1/0) at 0.83 eV; (0/−2) at 4.95 eV.", "At a charge of −2, but for the move of the conduction-band bottom to HSE06's, electrons are bound hardly more deeply than in the perfect crystal, if at all, and may lie on the host. So that charge isn't counted. Whether a charge more negative than 0 is stable isn't known, since that turns on an energy that this method can't give.", "These numbers aren't settled, and are only for information. With the Fermi level at the valence-band top, the formation energy came out at 8.17 eV at a charge of −1, 12.26 eV at −2, 18.28 eV at −3 and 24.48 eV at −4. Counted from the valence-band top, the runs put the level (0/−2) at 4.27 eV.", "No growth is in equilibrium with so unstable a crystal. Its own atoms' chemical potentials are on average 0.08 eV higher than those that are used, and one element's may be several times that, which would shift the formation energies, but not the levels."]}, "run_times": {"this_property": ["Our DFT code, r²SCAN single point (14 atoms, 75 k-points): 8 s on 4 vCPUs (AMD EPYC).", "Our DFT code, HSE06 single point with band energies (14 atoms, 36 k-points, bands at 5 k-points): 26 s on 16 vCPUs (AMD EPYC).", "Our DFT code, r²SCAN single point with band energies (14 atoms, 144 k-points, bands at 4 k-points): 12 s on 4 vCPUs (AMD EPYC).", "Our DFT code, r²SCAN DFPT Γ-point phonons, permittivity and Born charges with their ground state (14 atoms, 75 k-points, 75-point k-mesh for the density and further k-points of its own for the field's response): 12 s on 16 vCPUs (AMD EPYC).", "pydefect, finite-size charge corrections, 75 runs: 1 to 4 s each on 4 vCPUs, summing to 2.6 min.", "Its runs, timed or not, include those on the perfect crystal, and any on an element, but not those behind its hull of competing phases."]}}